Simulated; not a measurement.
{"formula": "MgBe2S3", "space_group": "Cc", "property": "surface energy and band edges", "of": {"face": "(1 1 0)", "terminations": ["half a plane of S, with Mg at 0.69 Å beneath it as cut", "half a plane of S, with Mg at 0.23 Å and BeS at 1.10 Å beneath it as cut"]}, "method": {"name": "r²SCAN on a slab", "program": "dft"}, "notes": ["The cut leaves half of one plane on each side, and a face that ends in a whole plane can have very different values.", "The cut breaks 7.7 Mg–S (2.40 to 2.43 Å) and 5.2 Be–S (2.10 to 2.18 Å) bonds per nm², for the two new faces together.", "The slab's two sides differ, so its energy and stress are their means, and any pair of numbers is in the order of the terminations.", "The slab is bare and stoichiometric. A learned potential (PET-OMat) chose its cut.", "The remaining notes are on the crystal's structure and ground state.", "The gap in r²SCAN is typically 20 to 30% too narrow, by our tests."], "caution": "Some of these results are doubtful; see the notes after them.", "structure": {"cell": {"a": 6.264, "b": 10.977, "c": 6.203, "beta": 108.31}, "sites": [["Mg", "4a", 0, 0.0883, 0], ["Be", "4a", 0.0028, 0.4168, 0.994], ["Be", "4a", 0.4956, 0.243, 0.9931], ["S", "4a", 0.3538, 0.3978, 0.0944], ["S", "4a", 0.3583, 0.2302, 0.627], ["S", "4a", 0.4072, 0.0803, 0.1303]], "relaxed_in": "r²SCAN", "starting_structure": "a calculated one from the Alexandria database", "slab": {"atoms": 72, "thickness_A": 15.7, "surface_cell": {"a": 8.14, "b": 9.52, "gamma": 88.9}}}, "values": {"mean_surface_energy_J_per_m2": null, "ionisation_energy_eV": null, "electron_affinity_eV": null}, "ground_state": {"method": "r²SCAN", "program": "dft", "energy_above_hull_meV_per_atom": 66, "magnetic_order": "none"}, "notes_on_the_results": {"notes": ["As cut, the slab has an electric field inside, from a polar cut or from charge that passes between its sides, and it wasn't relaxed. Another termination of this face needn't have one. Such a field tilts a slab's levels, and makes its energy depend on its thickness. So its figures are unreliable, and none is given as a value."], "on_the_method": {"known_error": "None applies, since it gives no value."}}, "run_times": {"this_property": ["The learned potential PET-OMat, first guess at the structure, which DFT may not use (12 atoms): 12 s on 4 vCPUs (AMD EPYC).", "The learned potential PET-OMat, screening and relaxations of candidate slabs, 4 runs (at most 128 atoms): from 49 s (1 face) to 6.5 min (14 faces) on 16 vCPUs (AMD EPYC), summing to 10 min.", "r²SCAN relaxation in a fixed cell, 4 runs (cell with vacuum): from 9 s (24 atoms, 9 k-points, 4 steps) to 34 s (108 atoms, 3 k-points, 4 steps) on 16 vCPUs (AMD EPYC), summing to 82 s.", "r²SCAN single point, 6 runs: from 9 s (12 atoms, 56 k-points) to 26 s (24 atoms, 45 k-points) on 4 vCPUs (AMD EPYC), summing to 1.7 min.", "r²SCAN single point, 9 runs: from 12 s (72 atoms, 2 k-points, cell with vacuum) to 2.0 min (72 atoms, 42 k-points, cell with vacuum) on 16 vCPUs (AMD EPYC), summing to 6.2 min.", "r²SCAN single point with band energies, 2 runs (cell with vacuum): 27 s (36 atoms, 16 k-points, bands at 20 k-points) and 2.5 min (108 atoms, 8 k-points, bands at 17 k-points) on 16 vCPUs (AMD EPYC).", "r²SCAN single point with band energies, 2 runs (12 atoms, bands at 1 k-point): 6 s (36 k-points) and 7 s (3×3×3 k-mesh) on 4 vCPUs (AMD EPYC).", "HSE06 single point with band energies (12 atoms, 3×3×3 k-mesh, bands at 2 k-points): 9 s on 16 vCPUs (AMD EPYC).", "HSE06 single point, 2 runs (cell with vacuum): 16 s (24 atoms, 4 k-points) and 54 s (72 atoms, 2 k-points) on 16 vCPUs (AMD EPYC).", "Together these used 5.9 vCPU-hours.", "These runs were for 4 cuts of its faces together."]}}